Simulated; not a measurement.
{"formula": "TiO2", "space_group": "I4/m", "property": "spin–orbit splittings at the band edges", "method": {"name": "r²SCAN with spin–orbit coupling", "program": "dft", "known_error": "In our tests on 11 semiconductors with no atom heavier than tellurium, r²SCAN's split-off energies were typically 5% under the measured ones (in Carrier and Wei, arXiv:cond-mat/0403409), while its gaps are usually too narrow, and its spin splittings have had only one test against measurement (Sakano et al., arXiv:1205.3005)."}, "notes": ["The bands, and so the gap, were made self-consistent with spin–orbit coupling, with no atom moved.", "The crystal has an inversion, which with time reversal keeps every level twofold, so no band's spins are split.", "Coordinates of k are in the reciprocal axes of the conventional cell.", "The remaining notes are on the crystal's structure and ground state.", "In a wide-gap oxide of Ti, V, Nb, Ta, Mo or W, the gap in r²SCAN is typically 0 to 15% below the measured edge of absorption, by our tests."], "values": {"r²SCAN_gap_without_the_coupling_eV": 3.04, "r²SCAN_gap_with_the_coupling_eV": 3.04, "valence_top_at": "near k = (0.33, 0.37, 0)", "conduction_bottom_at": "near k = (0.99, 0, 0.2)", "valence_spin_splitting_meV": 0, "valence_spin_splitting_coefficient_α_eV_Å": 0, "conduction_spin_splitting_meV": 0, "conduction_spin_splitting_coefficient_α_eV_Å": 0}, "measured": ["Measured on TiO2 (phase not stated): band gap 2.9 eV.", "Measured on TiO2 (anatase, I41/amd): band gap 3.23 eV.", "Measured on TiO2 (anatase, I41/amd): band gap 3.2 eV."], "structure": {"cell": {"a": 10.196, "c": 2.959}, "sites": [["Ti", "8h", 0.1413, 0.325, 0], ["O", "8h", 0.0419, 0.6632, 0], ["O", "8h", 0.291, 0.6561, 0]], "relaxed_in": "r²SCAN", "starting_structure": "a calculated one from the Open Quantum Materials Database"}, "ground_state": {"method": "r²SCAN", "program": "dft", "energy_above_hull_meV_per_atom": 65, "magnetic_order": "none"}, "notes_on_the_results": {"notes": ["Without the coupling, neither edge is a threefold level that lies clear of the other bands, so no split-off energy is given.", "The remaining notes are on the crystal's structure and ground state.", "The crystal lies 65 meV per atom above another structure of this formula, a measured one (COD 7206075) in space group I4_1/amd.", "Another structure of this formula, a measured one (COD 9001681) in space group P4_2/mnm, lies 51 meV per atom below the crystal."]}, "run_times": {"this_property": ["r²SCAN+SOC single point with band energies (12 atoms, 81 k-points, with a search for the band edges over many further k-points): 6 s on 16 vCPUs (AMD EPYC)."]}}